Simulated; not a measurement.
{"formula": "C10H4F4O2", "space_group": "P-1", "property": "electric field gradients and quadrupole couplings", "method": {"name": "r²SCAN+rVV10", "program": "dft", "known_error": "In our tests on 74 crystals, 83 quadrupole couplings of various elements lay typically 10% from the measured ones, and within 25% four times in five, though small ones can be far off."}, "notes": ["The gradients are for atoms at rest. Vzz is the tensor's principal value of largest size. A coupling is the size of eQVzz/h, for the isotope's tabulated quadrupole moment Q (Stone, IAEA, INDC(NDS)-0833, 2021). A site's number counts its element's sites in the structure's order.", "Our tests had no ²H. Where water or a CH₃, NH₃ or NH₄ group turns, a measured coupling is an average, and can be far smaller.", "The remaining notes are on the crystal's structure and ground state.", "In a crystal of molecules, the gap in r²SCAN+rVV10 was typically 35 to 45% narrower than by G₀W₀ in our tests."], "caution": "Some of these results are doubtful; see the notes after them.", "values": {"sites": {"C1": {"Vzz_1e21_V_per_m2": 3.86, "asymmetry": 0.57}, "C2": {"Vzz_1e21_V_per_m2": 3.87, "asymmetry": 0.51}, "C3": {"Vzz_1e21_V_per_m2": -2.7, "asymmetry": 0.18}, "C4": {"Vzz_1e21_V_per_m2": 2.58, "asymmetry": 0.19}, "C5": {"Vzz_1e21_V_per_m2": 2.56, "asymmetry": 0.26}, "C6": {"Vzz_1e21_V_per_m2": 4.41, "asymmetry": 0.32}, "C7": {"Vzz_1e21_V_per_m2": 4.16, "asymmetry": 0.36}, "C8": {"Vzz_1e21_V_per_m2": -1.59, "asymmetry": 0.09}, "C9": {"Vzz_1e21_V_per_m2": -1.88, "asymmetry": 0.16}, "C10": {"Vzz_1e21_V_per_m2": -1.66, "asymmetry": 0.16}, "C11": {"Vzz_1e21_V_per_m2": -2.59, "asymmetry": 0.17}, "C12": {"Vzz_1e21_V_per_m2": -2.84, "asymmetry": 0.14}, "C13": {"Vzz_1e21_V_per_m2": 2.54, "asymmetry": 0.1}, "C14": {"Vzz_1e21_V_per_m2": 4.15, "asymmetry": 0.45}, "C15": {"Vzz_1e21_V_per_m2": 4.31, "asymmetry": 0.4}, "H1": {"Vzz_1e21_V_per_m2": 3.25, "asymmetry": 0.01, "isotope": "2H", "quadrupole_coupling_size_MHz": 0.224, "highest_NQR_line_MHz": 0.169}, "H2": {"Vzz_1e21_V_per_m2": 2.97, "asymmetry": 0.18, "isotope": "2H", "quadrupole_coupling_size_MHz": 0.205, "highest_NQR_line_MHz": 0.163}, "H3": {"Vzz_1e21_V_per_m2": 3.04, "asymmetry": 0.17, "isotope": "2H", "quadrupole_coupling_size_MHz": 0.21, "highest_NQR_line_MHz": 0.166}, "H4": {"Vzz_1e21_V_per_m2": 3.16, "asymmetry": 0.0, "isotope": "2H", "quadrupole_coupling_size_MHz": 0.218, "highest_NQR_line_MHz": 0.164}, "H5": {"Vzz_1e21_V_per_m2": 3.18, "asymmetry": 0.01, "isotope": "2H", "quadrupole_coupling_size_MHz": 0.22, "highest_NQR_line_MHz": 0.165}, "H6": {"Vzz_1e21_V_per_m2": 2.99, "asymmetry": 0.18, "isotope": "2H", "quadrupole_coupling_size_MHz": 0.207, "highest_NQR_line_MHz": 0.164}, "O1": {"Vzz_1e21_V_per_m2": 16.9, "asymmetry": 0.98, "isotope": "17O", "quadrupole_coupling_size_MHz": 10.4, "highest_NQR_line_MHz": 2.77}, "O2": {"Vzz_1e21_V_per_m2": 16.4, "asymmetry": 0.97, "Vzz_axis": "at 54° to the line to its nearest atom, an H", "isotope": "17O", "quadrupole_coupling_size_MHz": 10.1, "highest_NQR_line_MHz": 2.7}, "O3": {"Vzz_1e21_V_per_m2": -17.0, "asymmetry": 0.96, "Vzz_axis": "at 89° to the line to its nearest atom, an H", "isotope": "17O", "quadrupole_coupling_size_MHz": 10.5, "highest_NQR_line_MHz": 2.8}, "F1": {"Vzz_1e21_V_per_m2": 28.4, "asymmetry": 0.14}, "F2": {"Vzz_1e21_V_per_m2": 28.5, "asymmetry": 0.15}, "F3": {"Vzz_1e21_V_per_m2": 28.2, "asymmetry": 0.13}, "F4": {"Vzz_1e21_V_per_m2": 28.5, "asymmetry": 0.14}, "F5": {"Vzz_1e21_V_per_m2": 28.4, "asymmetry": 0.13}, "F6": {"Vzz_1e21_V_per_m2": 28.4, "asymmetry": 0.11}}}, "structure": {"cell": {"a": 8.728, "b": 9.002, "c": 9.497, "alpha": 93.39, "beta": 99.51, "gamma": 114.38}, "sites": [["C", "2i", 0.028, 0.5004, 0.1496], ["C", "2i", 0.031, 0.0454, 0.8654], ["C", "2i", 0.0276, 0.7659, 0.5002], ["C", "2i", 0.1542, 0.5931, 0.9335], ["C", "2i", 0.1539, 0.0502, 0.1248], ["C", "2i", 0.1622, 0.577, 0.0907], ["C", "2i", 0.1647, 0.0895, 0.9744], ["C", "2i", 0.1801, 0.8356, 0.5441], ["C", "2i", 0.2302, 0.2029, 0.2266], ["C", "2i", 0.2657, 0.5294, 0.8792], ["C", "2i", 0.2893, 0.3302, 0.3068], ["C", "2i", 0.3589, 0.4753, 0.8402], ["C", "2i", 0.3668, 0.9174, 0.591], ["C", "2i", 0.434, 0.0954, 0.5679], ["C", "2i", 0.4465, 0.8321, 0.507], ["H", "2i", 0.1075, 0.2944, 0.5409], ["H", "2i", 0.2335, 0.8823, 0.0754], ["H", "2i", 0.2767, 0.7999, 0.8472], ["H", "2i", 0.3406, 0.4439, 0.377], ["H", "2i", 0.4423, 0.4266, 0.8086], ["H", "2i", 0.4654, 0.0496, 0.2268], ["O", "2i", 0.2082, 0.7645, 0.9224], ["O", "2i", 0.2498, 0.9565, 0.1633], ["O", "2i", 0.4082, 0.9067, 0.7413], ["F", "2i", 0.047, 0.4953, 0.2906], ["F", "2i", 0.0531, 0.0811, 0.7346], ["F", "2i", 0.3211, 0.6546, 0.1726], ["F", "2i", 0.3255, 0.1671, 0.9554], ["F", "2i", 0.3672, 0.1818, 0.6344], ["F", "2i", 0.3905, 0.6714, 0.5171]], "relaxed_in": "r²SCAN+rVV10", "starting_structure": "a measured one from the Crystallography Open Database"}, "ground_state": {"method": "r²SCAN+rVV10", "program": "dft", "energy_above_hull_meV_per_atom": 611, "magnetic_order": "none"}, "notes_on_the_results": {"notes": ["By Löwdin's projections, O1's p orbital along the axis of Vzz holds 1.31 electrons, and the two across it 1.79 each on average; O2's p orbital along the axis of Vzz holds 1.31 electrons, and the two across it 1.78 each on average; O3's p orbital along the axis of Vzz holds 1.92 electrons, and the two across it 1.48 each on average. These counts move charge from anions to cations, so they compare only between sites with like neighbours, and to about 0.03 electron. In our tests such counts followed large changes of a gradient, but not always those of about 10%.", "Where the asymmetry is near 1, Vzz's sign and axis say little.", "The remaining notes are on the crystal's structure and ground state.", "Its volume ends 6% smaller than in the measured structure from which it began. The calculation leaves out thermal and zero-point expansion."]}, "run_times": {"this_property": ["r²SCAN+rVV10 single point with electric field gradients (60 atoms, 64 k-points): 51 s on 16 vCPUs (Intel Xeon).", "r²SCAN+rVV10 single point (60 atoms, 64 k-points): 90 s on 16 vCPUs (Intel Xeon).", "Together these used 38 vCPU-minutes."]}}